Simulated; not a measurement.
{"formula": "Cd(CH4N2S)2(SCN)2·2H2O", "space_group": "P-1", "property": "Seebeck coefficient against doping and temperature", "of": {"carriers": "electrons"}, "method": {"name": "Boltzmann equation at a constant relaxation time, on r²SCAN's bands with spin–orbit coupling and without rVV10", "program": "The DFT code and BoltzTraP2 26.3.1", "known_error": "In our only tests with gaps over 1 eV in r²SCAN, on three oxides and TiCoSb, whose gaps reach 2.2 eV, it fell short of all 14 measured coefficients, typically by a third. Our checks add no k-points between the lines that a note describes, so a value can occasionally be off by several times what they show, above all where many bands cross near an edge, as in a supercell."}, "notes": ["Each mass is that of one parabolic band with as many electrons and the same conductivity or Seebeck coefficient.", "The values without an axis are for grains of all orientations side by side. In so low a symmetry the axes are the conductivity's principal ones, which are found anew at each doping and temperature.", "While one sign of carrier conducts, the coefficient depends on how the relaxation time changes with energy, and not on its length. The second set of values has scattering in proportion to the density of states, which in doped crystals missed measurements by more, nearly always falling short, and sometimes had the wrong sign.", "The highest power factor is sought among the dopings of 10¹⁷ to 10²¹ per cm³ that give the coefficient the carriers' own sign, and leave the Fermi level within 0.5 eV of the gap.", "Doping only moves the Fermi level in the static crystal's bands, which is crude at 10²¹ per cm³. Phonon drag and polarons are left out, and whether the crystal can be so doped or so heated isn't calculated.", "The remaining notes are on the crystal's structure and ground state.", "The gap in r²SCAN+rVV10 is typically 20 to 30% too narrow, by our tests."], "structure": {"cell": {"a": 5.76, "b": 7.15, "c": 8.66, "alpha": 75.14, "beta": 77.95, "gamma": 89.74}, "sites": [["Cd", "1a", 0, 0, 0], ["C", "2i", 0.0767, 0.2039, 0.5646], ["C", "2i", 0.4949, 0.2272, 0.0258], ["O", "2i", 0.3088, 0.5721, 0.6831], ["N", "2i", 0.1527, 0.8458, 0.4002], ["N", "2i", 0.1701, 0.3281, 0.4224], ["N", "2i", 0.3062, 0.1471, 0.0765], ["H", "2i", 0.0651, 0.3797, 0.3423], ["H", "2i", 0.2255, 0.9452, 0.2947], ["H", "2i", 0.2567, 0.7861, 0.4793], ["H", "2i", 0.2858, 0.593, 0.7922], ["H", "2i", 0.3061, 0.4312, 0.6999], ["H", "2i", 0.3475, 0.3639, 0.39], ["S", "2i", 0.2424, 0.6621, 0.0414], ["S", "2i", 0.2591, 0.1133, 0.6981]], "relaxed_in": "r²SCAN+rVV10", "starting_structure": "a measured one from the Crystallography Open Database"}, "values": {"net_doping_per_cm3": [1e+18, 1e+19, 1e+20, 1e+21], "seebeck_coefficient_microvolt_per_K": {"300 K": [-664, -466, -270, -87], "600 K": [-718, -520, -322, -120], "900 K": [-738, -539, -340, -135]}, "seebeck_coefficient_with_scattering_by_density_of_states_microvolt_per_K": {"300 K": [-625, -427, -233, -65], "600 K": [-696, -497, -300, -107], "900 K": [-726, -528, -329, -129]}, "seebeck_coefficient_by_axis_microvolt_per_K": {"best conducting": {"300 K": [-667, -469, -273, -91], "600 K": [-722, -523, -325, -123], "900 K": [-739, -541, -342, -135]}, "second": {"300 K": [-658, -460, -264, -78], "600 K": [-711, -512, -314, -112], "900 K": [-732, -534, -335, -130]}, "third": {"300 K": [-670, -472, -275, -93], "600 K": [-725, -527, -328, -127], "900 K": [-748, -550, -351, -148]}}, "conductivity_over_relaxation_time_1e18_per_ohm_m_s": {"300 K": [0.014, 0.14, 1.4, 12], "600 K": [0.011, 0.11, 1.1, 9.3], "900 K": [0.0087, 0.087, 0.86, 7.3]}, "conductivity_over_relaxation_time_by_axis_1e18_per_ohm_m_s": {"best conducting": {"300 K": [0.024, 0.24, 2.3, 21], "600 K": [0.019, 0.19, 1.9, 16], "900 K": [0.015, 0.15, 1.5, 13]}, "second": {"300 K": [0.015, 0.15, 1.5, 12], "600 K": [0.011, 0.11, 1.1, 9.0], "900 K": [0.0085, 0.085, 0.83, 6.9]}, "third": {"300 K": [0.0038, 0.038, 0.38, 3.3], "600 K": [0.0031, 0.031, 0.31, 2.7], "900 K": [0.0025, 0.025, 0.25, 2.2]}}, "fermi_level_above_the_conduction_band_bottom_eV": {"300 K": [-0.14, -0.08, -0.02, 0.08], "600 K": [-0.33, -0.21, -0.09, 0.05], "900 K": [-0.54, -0.36, -0.18, 0.02]}, "conductivity_mass_in_electron_masses": {"300 K": [2.0, 2.0, 2.0, 2.4], "600 K": [2.5, 2.5, 2.6, 3.0], "900 K": [3.2, 3.2, 3.3, 3.8]}, "seebeck_mass_in_electron_masses": {"300 K": [3.8, 3.8, 3.7, 3.1], "600 K": [2.9, 2.9, 2.8, 2.2], "900 K": [2.2, 2.2, 2.2, 1.7]}, "highest_power_factor_over_relaxation_time_1e10_W_per_m_K2_s": {"300 K": 13, "600 K": 17, "900 K": 16}, "doping_at_that_power_factor_per_cm3": {"300 K": 3e+20, "600 K": 5e+20, "900 K": 5e+20}, "seebeck_coefficient_at_that_power_factor_microvolt_per_K": {"300 K": -169, "600 K": -188, "900 K": -198}, "gap_of_these_bands_eV": 3.95}, "ground_state": {"method": "r²SCAN+rVV10", "program": "dft", "energy_above_hull_meV_per_atom": 88, "magnetic_order": "none"}, "notes_on_the_results": {"notes": ["The bands have a gap of 3.95 eV, against a gap of 3.95 eV without spin–orbit coupling.", "Within 0.3 eV of their bottom, the conduction bands have minima at a point near k = (0.38, 0.25, 0.65) (2 valleys). Here k is in the reciprocal axes of the conventional cell. Valleys with a barrier of under 15 meV between them count as one. Where two bands cross, the interpolation can make the crossing look like a valley.", "The sums count the calculated bands' states within 1.2 eV of the band edges, with BoltzTraP2's limit on the Fermi function's argument (fd._FD_XMAX) set to 60. For the second set, our script finds the mean squared velocity at each energy in bins of 0.005 meV, on up to eight randomly shifted k-meshes.", "BoltzTraP2 interpolated the bands from 756 k-points that symmetry leaves distinct, and misses further points near the edges by about 1 meV. The crystal's lattice planes lie up to 8.2 Å apart, so each k-point near a band edge was put on a line of 16 across the zone, at right angles to those planes. As a check, the sums were repeated with lines of half as many, and with a Fourier series that is smoother from one line to the next, each time with other random shifts. That changes the given tables of Seebeck coefficients and conductivities by 1% or less, with a coefficient's size taken as at least 86 μV/K and at most 500.", "The remaining notes are on the crystal's structure and ground state.", "Its volume ends 5% smaller than in the measured structure from which it began. The calculation leaves out thermal and zero-point expansion."]}, "run_times": {"this_property": ["r²SCAN single point, 2 runs (29 atoms): 7 s (36 k-points) and 13 s (128 k-points) on 16 vCPUs (AMD EPYC).", "r²SCAN single point with band energies, 4 runs (29 atoms, 36 k-points): from 8 s (bands at 45 k-points) to 11 s (bands at 71 k-points) on 16 vCPUs (AMD EPYC), summing to 38 s.", "r²SCAN+SOC single point with band energies, 2 runs (29 atoms, 36 k-points): 33 s (bands at 68 k-points) and 73 s (bands at 191 k-points) on 16 vCPUs (AMD EPYC).", "r²SCAN+SOC single point with band energies, 3 runs (29 atoms, 36 k-points, bands at 181 k-points): 1.9 to 4.1 min each on 16 vCPUs (Intel Xeon), summing to 8.4 min.", "BoltzTraP2, band interpolation and Boltzmann transport, 3 runs (29 atoms, 14 bands): from 37 s (380 irreducible k-points) to 53 s (756 irreducible k-points) on 4 vCPUs (AMD EPYC), summing to 2.1 min.", "BoltzTraP2, band interpolation and search for valleys (29 atoms, 14 bands, 219 irreducible k-points): 2 s on 4 vCPUs (Intel Xeon).", "Together these used 3.1 vCPU-hours."]}}